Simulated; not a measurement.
{"formula": "Bi8Se9", "space_group": "R-3m", "property": "vacancy", "of": {"defect": "Se vacancy", "site": ["Se", "6c", 0, 0, 0.0621], "charge": 0}, "method": {"name": "r²SCAN+rVV10 supercell, relaxed in a fixed cell", "program": "dft", "known_error": "In 25 pure metals the vacancy's energy was 0.3 eV from the measured one on average and up to 1.1 eV off; no alloy or metallic compound was checked, and of magnetic compounds only two oxides, whose O vacancies were 0.3 and 0.9 eV too high."}, "notes": ["It is in a supercell of 136 atoms that repeats every 11.1 Å.", "In the compound the chemical potential of Se is at most its element's, and wherever it is lower, the vacancy costs less by as much.", "An element's sites are numbered in the order in which the structure lists them.", "The values leave out spin–orbit coupling."], "caution": "The crystal's structure or ground state is in some doubt; see the notes after the results.", "structure": {"cell": {"a": 4.19, "c": 99.802}, "sites": [["Bi", "6c", 0, 0, 0.1154], ["Bi", "6c", 0, 0, 0.1755], ["Bi", "6c", 0, 0, 0.3525], ["Bi", "6c", 0, 0, 0.4106], ["Se", "3a", 0, 0, 0], ["Se", "6c", 0, 0, 0.0621], ["Se", "6c", 0, 0, 0.2367], ["Se", "6c", 0, 0, 0.2989], ["Se", "6c", 0, 0, 0.4643]], "relaxed_in": "r²SCAN+rVV10", "starting_structure": "a calculated one from the Materials Project"}, "values": {"formation_energy_with_its_atom_put_in_its_element_eV": 1.97, "the_same_with_no_atom_moved_eV": 2.16, "element_as": "trigonal Se (space group P3_121)", "change_of_net_moment_muB": 0.0}, "ground_state": {"method": "r²SCAN+rVV10", "program": "dft", "energy_above_hull_meV_per_atom": 4, "magnetic_order": "none"}, "notes_on_the_results": {"notes": ["Of the sites that DFT relaxed, the cheapest is Se2.", "Relaxing moves the nearest atoms: 3 Bi by 0.16 Å inwards on average.", "The vacancy is set against the supercell relaxed without it, which lies 0.03 eV above the undistorted crystal. A learned potential (PET-OMat) gave DFT its first guesses, and found no other low minimum by pushing the atoms around this vacancy. Also relaxed: Se4, at the same energy (its largest move is Bi's 0.23 Å); Se5, 0.01 eV higher (its largest move is Bi's 0.25 Å); Se3, 0.37 eV higher (its largest move is Bi's 0.39 Å and its shortest new contact is Bi–Bi at 3.55 Å); Se1, 0.42 eV higher.", "The remaining notes are on the crystal's structure and ground state.", "The ground state's bands, in r²SCAN+rVV10, touch or overlap only slightly, and that functional can close a real gap.", "Spin–orbit coupling takes the ground state's density of states at the Fermi level from 0.04 to 0.09 per eV per atom."]}, "run_times": {"this_property": ["The learned potential PET-OMat, relaxations of a supercell with a vacancy (135 atoms, 5 defect positions): 2.6 min on 16 vCPUs (AMD EPYC).", "r²SCAN+rVV10 relaxation in a fixed cell, 8 runs (4 k-points): from 3.4 min (135 atoms, 7 steps) to 9.2 min (135 atoms, 13 steps) on 16 vCPUs (AMD EPYC), summing to 43 min.", "r²SCAN+rVV10 single point, 25 runs: from 14 s (17 atoms, 32 k-points) to 5.7 min (136 atoms, 12 k-points) on 16 vCPUs, summing to 76 min.", "Together these used 32 vCPU-hours.", "Its runs, timed or not, include those on the perfect crystal, but not any shared ones behind its element's energy."]}}